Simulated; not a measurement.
{"material": "amorphous Fe₆₂B₁₆Co₁₂Si₁₀", "nominal_atomic_percent": {"B": 16.0, "Co": 12.0, "Fe": 62.0, "Si": 10.0}, "how_its_cells_were_made": "The learned potential PET-OMat-S 1.0 cooled 4 melts of about 100 atoms (starting temperature 2700 to 2800 K) at 73 to 77 K/ps, with its pressure corrected to DFT's, to 45% of their starting temperature, and then to 300 K in a few ps. VASP, in r²SCAN at one k-point, with collinear spin from a ferromagnetic start, then relaxed each glass's atoms and volume at 0 K. So fast a quench leaves more disorder than a real glass has, and the composition may really crystallise or unmix.", "cell": "Number 3 of 4. One cell's values scatter about the glass's.", "atoms_in_the_cell": {"B": 16, "Co": 12, "Fe": 62, "Si": 10}, "structure": {"method": "A learned potential's quench, relaxed in r²SCAN by VASP.", "cubic_cell_side_angstrom": 10.226, "positions_angstrom": {"B": [[2.56, 8.1, 5.38], [1.57, 9.23, 2.72], [0.95, 6.25, 3.45], [4.4, 2.99, 1.86], [0.58, 1.97, 9.06], [0.77, 3.34, 8.0], [0.93, 6.92, 7.51], [1.36, 2.21, 0.48], [7.52, 7.05, 9.26], [8.23, 0.91, 9.39], [2.14, 9.76, 8.03], [3.36, 7.31, 9.61], [0.63, 9.73, 1.26], [5.54, 7.49, 6.72], [7.53, 2.67, 6.43], [7.61, 0.27, 3.39]], "Co": [[8.92, 2.64, 8.46], [9.74, 1.23, 0.52], [7.14, 6.09, 7.46], [8.17, 2.19, 2.59], [0.54, 8.25, 4.27], [0.34, 5.24, 1.89], [5.67, 1.33, 2.03], [9.92, 0.05, 8.25], [8.4, 1.46, 4.88], [3.45, 1.99, 3.23], [6.03, 1.09, 9.39], [3.81, 9.28, 9.18]], "Fe": [[3.6, 1.26, 0.69], [6.22, 2.32, 4.33], [10.14, 5.08, 7.43], [5.87, 4.14, 5.93], [4.59, 7.42, 1.1], [0.22, 2.93, 2.21], [2.13, 5.37, 8.36], [3.31, 7.56, 7.38], [1.37, 6.31, 5.55], [3.89, 1.28, 8.35], [1.63, 0.37, 9.76], [4.96, 3.19, 10.12], [8.47, 8.45, 2.56], [3.81, 9.58, 2.68], [6.9, 7.04, 4.9], [8.46, 5.02, 9.14], [9.85, 0.33, 3.11], [4.4, 5.14, 1.85], [5.5, 9.52, 7.56], [0.46, 7.68, 1.86], [6.86, 6.25, 2.46], [1.72, 0.99, 2.11], [7.83, 0.72, 7.23], [6.58, 9.92, 5.24], [1.84, 3.92, 6.24], [5.51, 7.47, 8.92], [9.3, 7.54, 8.37], [8.72, 6.61, 0.84], [2.19, 10.1, 4.49], [4.03, 3.57, 7.56], [6.19, 9.0, 2.97], [2.67, 7.41, 3.35], [1.14, 2.2, 4.42], [7.36, 9.32, 9.09], [7.54, 8.34, 6.99], [3.7, 5.81, 5.45], [2.52, 3.69, 1.31], [6.87, 7.97, 0.76], [5.62, 1.62, 6.62], [4.1, 5.36, 9.63], [10.14, 4.34, 4.37], [1.7, 1.49, 7.15], [2.35, 6.24, 1.0], [3.44, 9.95, 6.46], [7.62, 0.2, 1.21], [0.19, 3.85, 10.04], [9.08, 6.39, 3.67], [2.56, 8.83, 0.91], [9.38, 8.96, 0.09], [6.29, 3.71, 2.15], [8.64, 9.02, 4.9], [4.59, 8.39, 5.13], [2.26, 4.55, 3.61], [8.28, 4.57, 6.11], [6.57, 3.48, 8.2], [9.79, 2.66, 6.33], [2.47, 3.02, 9.19], [1.45, 8.13, 9.1], [3.54, 2.36, 5.55], [7.54, 2.72, 0.22], [1.01, 8.75, 6.64], [6.43, 5.39, 0.13]], "Si": [[0.37, 6.2, 9.82], [0.06, 0.38, 5.63], [8.48, 4.44, 1.6], [4.61, 0.51, 4.49], [4.95, 5.63, 7.51], [5.29, 9.68, 0.69], [7.44, 4.54, 3.98], [4.91, 6.93, 3.43], [4.57, 4.02, 3.95], [9.28, 6.92, 6.06]]}}, "density": {"method": "The volume that VASP's r²SCAN gave after the learned potential's quench.", "known_error": "Against 31 measured amorphous metals it was 3% high on average, and its root-mean-square error in a change was 9%.", "g_per_cm3": 7.18}}